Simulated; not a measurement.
{"formula": "Bi2O2Se", "space_group": "I4/mmm", "property": "the band gap in LAK, TASK, mTASK or HLE17, semilocal stand-ins for a hybrid", "method": {"name": "a meta-GGA made for gaps, starting from the crystal as relaxed in r²SCAN", "program": "VASP 6.6.1", "settings": {"functional": "mTASK"}, "run_in": "mTASK", "in_general": "Each meta-GGA is self-consistent on the ground state's structure and magnetic order, without spin–orbit coupling. In our tests against measured gaps, mean errors for s–p semiconductors and wide-gap insulators were: TASK +0.1 and −0.5 eV, mTASK +0.4 and +0.5, LAK −0.2 and −2.4, HLE17 −0.3 and −1.7, and r²SCAN −0.6 and −2.5. All were low for oxides with empty d shells, and TASK averaged −0.7 in oxides and fluorides. VASP gives the levels, and our own scripts find the band edges. Any check in GPAW calls Libxc through a wrapper of our own for LAK and HLE17, and makes some of its PAW files afresh.", "caveats": ["With Tl, Pb or Bi, mTASK's gaps lay 1.0 eV over the measured ones on average in our six tests, partly for want of spin–orbit coupling."]}, "notes": ["With Tl, Pb or Bi, mTASK's gaps lay 1.0 eV over the measured ones on average in our six tests, partly for want of spin–orbit coupling."], "structure": {"cell": {"a": 3.893, "c": 12.287}, "sites": [["Bi", "4e", 0, 0, 0.3524], ["O", "4d", 0, 0.5, 0.25], ["Se", "2a", 0, 0, 0]], "relaxed_in": "r²SCAN", "starting_structure": "a calculated one from the Materials Project"}, "values": {"band_gap_in_mTASK_in_eV": 1.46, "excess_of_the_least_direct_gap_over_the_band_gap_in_mTASK_in_eV": 0.96}, "notes_on_the_results": {"notes": ["Band gap in mTASK, by VASP, on the structure that r²SCAN gave: 1.46 eV, indirect, from the zone-boundary point k = (0.5, 0, 0.5) to Γ. The least direct gap is 2.42 eV, at Γ. Here k is in the reciprocal axes of the conventional cell.", "Band gap in r²SCAN itself, by our DFT code in the ground state: 0.84 eV, indirect, from the zone-boundary point k = (0.5, 0, 0.5) to Γ."]}, "run_times": {"this_calculation": ["VASP, mTASK ground state and band-edge search (5 atoms, 243 k-points): 53 s on 16 vCPUs (Intel Xeon)."]}}